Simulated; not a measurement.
{"title": "SiH₄(g) + H* → SiH₃* + H₂(g), at a surface Si atom on H-covered Si(001)-2×1, strained by −3.0% in its plane", "sort": "exchange with a surface group", "process": "epitaxy on Si from the vapour, or its doping, pretreatment or contamination", "equation": "SiH₄(g) + H* → SiH₃* + H₂(g)", "surface": "H-covered Si(001)-2×1, strained by −3.0% in its plane: rows of dimers, eight to a cell. Each dangling bond bears H. The site is a surface Si atom. In the equation, * marks a group on the surface.", "molecules": ["silane"], "series": [{"series": "exchange with a surface group, as the strain changes (reaction: SiH₄(g) + H* → SiH₃* + H₂(g); crystal: Si; face: (001)-2×1; cover of the other sites: H; at a surface Si atom)", "what_changes": "the strain", "here": "strained by −3.0% in its plane"}, {"series": "exchange with a surface group, as the reaction changes (crystal: Si; face: (001)-2×1; cover of the other sites: H; strain: strained by −3.0% in its plane; at a surface Si atom)", "what_changes": "the reaction", "here": "SiH₄(g) + H* → SiH₃* + H₂(g)"}], "method": {"slab": "The slab has 7 atomic layers, and was built, before its strain, at the bulk's r²SCAN+rVV10 lattice constants. Its lowest two layers are held, as is the underside's ending of H. The top's reconstruction and cover were chosen, and weren't tested against others. For this record DFT relaxed all but the 64 held atoms of the slab's 160 (Si₁₁₂H₄₈), in a periodic cell of 14.91 by 14.91 Å at 90° (2.22 nm²) that is 30 Å high.", "dft": "Plane-wave PAW DFT in our DFT code, with a cutoff of 510 eV (around which the plane waves fade out), the single k-point (0.25, 0.25), Gaussian smearing of 0.02 eV and a dipole correction. Each gas is one molecule in a box, at the same cutoff. Structures were converged on r²SCAN+rVV10's own forces, to 0.03 eV/Å unless a doubt says otherwise, by our optimiser, in which a learned potential only chooses the next point. Each energy is then a single point with a search for lower electronic states, magnetic ones included. The values in HSE06-D3(BJ), rev-vdW-DF2, RPBE and ωB97M-V are such single points on r²SCAN+rVV10's structures, and not those methods' own minima or saddles. RPBE has no dispersion term, so can put a state that dispersion binds, as it does a large adsorbed molecule, far too high.", "search": "Paths were searched with the potential PET-MAD (PET-MAD-S 1.6, learned from r²SCAN without spin), with D3(BJ) added. From 2 choices of reacting atoms it relaxed 112 poses with the bonds half made, tried to climb from 21 of them to saddles, and drove the bonds from 10 other starts, and found 12 paths, repeats included. The choices were of these sorts: the two bonds swap partners; the molecule's Si atom gives one of its own H atoms to the leaving group, and takes the surface's. 6 of the lowest paths were then tried in DFT. The record gives one that runs downhill from the gas if there is one, and otherwise the lowest, preferring those without side reactions. Each saddle has a negative curvature in DFT, and was followed down on both sides. A lower path, or another reaction altogether, may exist. Any barrier between the gas and the path's start wasn't searched for in DFT.", "clusters": "A value “on a cluster” is the slab's in ωB97M-V, plus the named method's less ωB97M-V's on H14Si5, which is cut from each structure around the reacting atoms, with H on its 8 cut bonds. A gas is its own cluster. Those runs are our DFT code's, all-electron and scalar-relativistic, with the functionals in x2c-TZVPPall with added diffuse functions, and with no counterpoise correction. CCSD(T) is on restricted Hartree–Fock orbitals, with a frozen core and frozen natural orbitals, in x2c-TZVPPall, and MP2 adds the step to x2c-QZVPPall with diffuse functions, without extrapolating. Whatever the cluster leaves out, such as most of a molecule's binding by dispersion, stays the hybrid's. As a test of the cut, the change from r²SCAN+rVV10 to ωB97M-V in the barrier differs by 0.02 eV between cluster and slab, or 1% of that value.", "zero_point_terms": "They are harmonic, from the vibrations of 11 atoms at and around the reacting bonds, with all the others held. Each is for r²SCAN+rVV10's own states, and needn't suit a method whose value is between others.", "warnings": "The optimiser's points go through the program's interface for dynamics, which can warn of a trajectory's energy whenever the search jumps to an unrelated structure. A real change of electronic state at a given structure shows against its single point, and is then listed as a doubt."}, "known_errors": ["This sort of step hasn't been checked against measurements. Where 17 of our saddles' energies from the gas were set against experiments, mostly for small molecules on silicon and metals, r²SCAN+rVV10 was off by 0.38 eV on average (70% of their mean size), and too low in 16. On the same structures the error was 0.30 eV (55%) in rev-vdW-DF2, 0.28 eV (51%) in RPBE.", "In 94 random steps of this kind, a second search with two to four times the tries found a path more than 0.1 eV lower, or one with no barrier, in 6, where barriers averaged 1.0 eV. Six slower ones hadn't ended, and neither search can find a mechanism that wasn't among its routes.", "On our structures, mostly of non-metals, VASP's single points repeated 133 of r²SCAN+rVV10's barriers to 0.008 eV on average (1% of their mean size), and 159 reaction energies to 0.012 eV (1%). A finer k-mesh moved such values by under 0.01 eV on average (under 1%), and by 0.17 eV at most.", "Energies are electronic ones, extrapolated to no smearing, with no zero-point, thermal or entropy terms and no spin–orbit coupling. They hold for this slab and coverage, and the slab's size wasn't varied for this case."], "reacting_bonds": {"site_and_mechanism": "the molecule's Si atom gives one of its own H atoms to the leaving group, and takes the surface's", "bonds_to_form": ["Si161–Si11", "Si161–H159", "H163–H162"], "bonds_to_break": ["Si161–H162", "Si161–H163", "Si11–H159"]}, "outcome": "One saddle was found on the path.", "values": [{"quantity": "barrier", "definition": "The energy of the saddle less that of the path's start.", "eV": {"r²SCAN+rVV10": 2.35, "CCSD(T) on a cluster": 2.55, "HSE06-D3(BJ)": 2.38, "rev-vdW-DF2": 2.24, "RPBE": 2.26, "ωB97M-V": 2.5}, "agreement": "The slab's 4 methods with dispersion span 0.26 eV, or 11% of r²SCAN+rVV10's value.", "zero_point_term_to_add_eV": {"r²SCAN+rVV10": -0.12}}, {"quantity": "saddle's energy from the gas", "definition": "The energy of the saddle less that of the reactants apart. It's negative where the saddle lies below the gas's level.", "eV": {"r²SCAN+rVV10": 2.21, "CCSD(T) on a cluster": 2.37, "HSE06-D3(BJ)": 2.17, "rev-vdW-DF2": 2.1, "RPBE": 2.37, "ωB97M-V": 2.31}, "agreement": "The slab's 4 methods with dispersion agree on the sign, and span 0.21 eV, or 10% of r²SCAN+rVV10's value. RPBE, without dispersion, has the same sign as r²SCAN+rVV10.", "zero_point_term_to_add_eV": {"r²SCAN+rVV10": -0.09}}, {"quantity": "reverse barrier", "definition": "The energy of the saddle less that of the path's end.", "eV": {"r²SCAN+rVV10": 2.41, "CCSD(T) on a cluster": 2.56, "HSE06-D3(BJ)": 2.51, "rev-vdW-DF2": 2.34, "RPBE": 2.28, "ωB97M-V": 2.46}, "agreement": "The slab's 4 methods with dispersion span 0.17 eV, or 7% of r²SCAN+rVV10's value.", "zero_point_term_to_add_eV": {"r²SCAN+rVV10": -0.03}}, {"quantity": "largest rise", "definition": "Each method's own largest rise from one state to a later one, between the reactants and the products, among the states that it calculated. In r²SCAN+rVV10 it's from the path's start to the saddle.", "eV": {"r²SCAN+rVV10": 2.35, "CCSD(T) on a cluster": 2.55, "HSE06-D3(BJ)": 2.38, "rev-vdW-DF2": 2.24, "RPBE": 2.37, "ωB97M-V": 2.5}, "agreement": "The slab's 4 methods with dispersion span 0.26 eV, or 11% of r²SCAN+rVV10's value.", "zero_point_term_to_add_eV": {"r²SCAN+rVV10": -0.12}}, {"quantity": "adsorption energy", "definition": "The energy of the path's start less that of the reactants apart. It's negative where the gas binds, before it reacts. Only places near the reacting sites were searched.", "eV": {"r²SCAN+rVV10": -0.14, "CCSD(T) on a cluster": -0.18, "HSE06-D3(BJ)": -0.21, "rev-vdW-DF2": -0.14, "RPBE": 0.11, "ωB97M-V": -0.19}, "agreement": "The slab's 4 methods with dispersion agree on the sign, and span 0.07 eV, or 50% of r²SCAN+rVV10's value. RPBE, without dispersion, has the opposite sign to r²SCAN+rVV10.", "zero_point_term_to_add_eV": {"r²SCAN+rVV10": 0.03}}, {"quantity": "reaction energy", "definition": "The energy of the products apart less that of the reactants apart. It's negative where the step releases energy. The surface after was relaxed from this path's end, and may not be in its lowest form.", "eV": {"r²SCAN+rVV10": -0.16, "CCSD(T) on a cluster": -0.13, "HSE06-D3(BJ)": -0.27, "rev-vdW-DF2": -0.2, "RPBE": 0.06, "ωB97M-V": -0.09}, "agreement": "The slab's 4 methods with dispersion agree on the sign, and span 0.18 eV, or 113% of r²SCAN+rVV10's value. RPBE, without dispersion, has the opposite sign to r²SCAN+rVV10.", "zero_point_term_to_add_eV": {"r²SCAN+rVV10": -0.1}}, {"quantity": "reaction energy before anything leaves", "definition": "The energy of the path's end less that of the reactants apart.", "eV": {"r²SCAN+rVV10": -0.2, "CCSD(T) on a cluster": -0.19, "HSE06-D3(BJ)": -0.34, "rev-vdW-DF2": -0.24, "RPBE": 0.1, "ωB97M-V": -0.15}, "agreement": "The slab's 4 methods with dispersion agree on the sign, and span 0.19 eV, or 95% of r²SCAN+rVV10's value. RPBE, without dispersion, has the opposite sign to r²SCAN+rVV10.", "zero_point_term_to_add_eV": {"r²SCAN+rVV10": -0.06}}, {"quantity": "desorption energy of what leaves", "definition": "The energy of the products apart less that of the path's end. It includes the surface's relaxation afterwards, and no barrier to it was searched for.", "eV": {"r²SCAN+rVV10": 0.04, "CCSD(T) on a cluster": 0.06, "HSE06-D3(BJ)": 0.06, "rev-vdW-DF2": 0.05, "RPBE": -0.04, "ωB97M-V": 0.06}, "agreement": "The slab's 4 methods with dispersion agree on the sign, and span 0.02 eV. RPBE, without dispersion, has the opposite sign to r²SCAN+rVV10.", "zero_point_term_to_add_eV": {"r²SCAN+rVV10": -0.04}}], "rate_constants": {"about": "log₁₀ of rates in s⁻¹ over one saddle at one site, by harmonic transition-state theory. Each takes its method's energies, and r²SCAN+rVV10's quantum vibrations of the atoms that the zero-point terms cover, with those under 50 cm⁻¹ raised to that. The spread is that of the methods with dispersion. It isn't the whole error, since tunnelling, other paths, anharmonic motion and the other atoms' entropy are left out. None is given where a barrier is too low for the theory, or from a molecule that the method binds by under 3kT. They haven't been checked against measurements, and aren't rates of growth or etching.", "tables": [{"of": "From the gas over the saddle. It's for a free site and an ideal gas at 1 Torr, and holds while adsorbed molecules mostly desorb again. None is given where they would mostly fill the site.", "rates": [{"celsius": 400, "log10_per_second": {"r²SCAN+rVV10": -11.1, "CCSD(T) on a cluster": -12.2, "HSE06-D3(BJ)": -10.8, "rev-vdW-DF2": -10.2, "RPBE": -12.3, "ωB97M-V": -11.8}, "spread_in_decades": 2.0}, {"celsius": 600, "log10_per_second": {"r²SCAN+rVV10": -7.2, "CCSD(T) on a cluster": -8.1, "HSE06-D3(BJ)": -6.9, "rev-vdW-DF2": -6.5, "RPBE": -8.1, "ωB97M-V": -7.7}, "spread_in_decades": 1.6}, {"celsius": 800, "log10_per_second": {"r²SCAN+rVV10": -4.7, "CCSD(T) on a cluster": -5.4, "HSE06-D3(BJ)": -4.5, "rev-vdW-DF2": -4.1, "RPBE": -5.4, "ωB97M-V": -5.1}, "spread_in_decades": 1.3}, {"celsius": 1000, "log10_per_second": {"r²SCAN+rVV10": -2.9, "CCSD(T) on a cluster": -3.5, "HSE06-D3(BJ)": -2.7, "rev-vdW-DF2": -2.4, "RPBE": -3.5, "ωB97M-V": -3.3}, "spread_in_decades": 1.1}]}, {"of": "From the path's start over the saddle. The molecule can desorb instead, so this doesn't rank gases by how readily they react.", "rates": [{"celsius": 400, "log10_per_second": {"r²SCAN+rVV10": null, "CCSD(T) on a cluster": null, "HSE06-D3(BJ)": -3.6, "rev-vdW-DF2": null, "RPBE": null, "ωB97M-V": null}}]}]}, "states": {"about": "All of these are r²SCAN+rVV10's, unless a key names another method. An atom's number is its place in the cell, and a bonded neighbour is any atom within about 1.3 times the sum of the covalent radii, which at a saddle can be a mere contact. Energies count from the surface before the step, with any arriving gas far away. An imaginary wavenumber is from DFT's curvature along a direction that the optimiser's model gave, so its size is a lower limit. Stiff vibrations are the harmonic ones above 1300 cm⁻¹, of the atoms around the reacting bonds alone. Bader's charges are left out where their basins were doubtful, and on a slab with covalent bonds between like atoms, where their signs can mislead. Löwdin's are on another scale, and are too positive by the electrons that their orbitals miss, as their mean shows. A slab's gap and edges are those of the whole thin slab at its k-points, surface states and underside included, so they aren't the material's own. Those points omit Γ, so they can overstate even the slab's gap, and serve only to compare states. Where a molecule has no bound empty level, its LUMO is a state of its box. The dipole is the whole cell's, and is positive where its positive end is on top.", "in_order": [{"state": "the surface before the step", "is": "a minimum", "lengths_Å": {"Si11–H159": 1.49}, "stiff_vibrations_per_cm": [2159, 2165], "bonded_neighbours_Å": {"Si11": "H159 1.49, Si23 2.33, Si27 2.33, Si12 2.40", "H159": "Si11 1.49"}, "loewdin_charges_e": {"Si11": 0.15, "H159": -0.04, "mean of all atoms": 0.04}, "gap_eV": {"r²SCAN+rVV10": 1.74, "HSE06-D3(BJ)": 2.22}, "band_edges_from_the_vacuum_eV": {"r²SCAN+rVV10": {"highest_filled": -5.13, "lowest_empty": -3.39}, "HSE06-D3(BJ)": {"highest_filled": -5.39, "lowest_empty": -3.17}}, "dipole_e_Å": 0.26}, {"state": "the arriving gas", "is": "a molecule of SiH₄", "lengths_Å": {"H163–H162": 2.42, "Si161–H162": 1.48, "Si161–H163": 1.48}, "stiff_vibrations_per_cm": [2237, 2242, 2243, 2244], "bonded_neighbours_Å": {"Si161": "H164 1.48, H163 1.48, H162 1.48, H165 1.48", "H162": "Si161 1.48", "H163": "Si161 1.48"}, "loewdin_charges_e": {"Si161": 0.56, "H162": -0.08, "H163": -0.08, "mean of all atoms": 0.05}, "homo_lumo_gap_eV": {"r²SCAN+rVV10": 8.81, "HSE06-D3(BJ)": 9.0}}, {"state": "the path's start", "is": "a minimum", "energy_eV": -0.14, "lengths_Å": {"Si161–Si11": 4.06, "Si161–H159": 3.06, "H163–H162": 2.42, "Si161–H162": 1.48, "Si161–H163": 1.48, "Si11–H159": 1.49}, "stiff_vibrations_per_cm": [2158, 2167, 2229, 2234, 2238, 2239], "bonded_neighbours_Å": {"Si11": "H159 1.49, Si27 2.32, Si23 2.33, Si12 2.40", "H159": "Si11 1.49", "Si161": "H164 1.48, H165 1.48, H162 1.48, H163 1.48", "H162": "Si161 1.48", "H163": "Si161 1.48"}, "loewdin_charges_e": {"Si11": 0.15, "H159": -0.06, "Si161": 0.55, "H162": -0.07, "H163": -0.11, "mean of all atoms": 0.04}, "gap_eV": {"r²SCAN+rVV10": 1.74, "HSE06-D3(BJ)": 2.22}, "dipole_e_Å": 0.27}, {"state": "the saddle", "is": "a saddle", "energy_eV": 2.21, "lengths_Å": {"Si161–Si11": 3.75, "Si161–H159": 2.87, "H163–H162": 1.14, "Si161–H162": 1.65, "Si161–H163": 1.52, "Si11–H159": 1.49}, "angles_deg": {"H162–Si161–Si11": 171, "H163–Si161–Si11": 146, "H159–Si11–Si161": 44, "H162–Si161–H159": 151, "H163–Si161–H159": 167, "Si11–H159–Si161": 115, "Si161–H162–H163": 63, "Si161–H163–H162": 75}, "imaginary_wavenumber_per_cm": 1049, "stiff_vibrations_per_cm": [1676, 2125, 2142, 2170, 2209, 2231], "bonded_neighbours_Å": {"Si11": "H159 1.49, Si27 2.32, Si23 2.33, Si12 2.40", "H159": "Si11 1.49", "Si161": "H165 1.48, H164 1.48, H163 1.52, H162 1.65", "H162": "Si161 1.65", "H163": "Si161 1.52"}, "loewdin_charges_e": {"Si11": 0.15, "H159": -0.06, "Si161": 0.13, "H162": 0.11, "H163": 0.08, "mean of all atoms": 0.04}, "gap_eV": {"r²SCAN+rVV10": 1.74, "HSE06-D3(BJ)": 2.22}, "dipole_e_Å": 0.31}, {"state": "the path's end", "is": "a minimum", "energy_eV": -0.2, "lengths_Å": {"Si161–Si11": 2.34, "Si161–H159": 1.49, "H163–H162": 0.74, "Si161–H162": 3.29, "Si161–H163": 3.62, "Si11–H159": 3.15}, "stiff_vibrations_per_cm": [2164, 2199, 2209, 2216, 4400], "bonded_neighbours_Å": {"Si11": "Si27 2.33, Si23 2.33, Si161 2.34, Si12 2.40", "H159": "Si161 1.49", "Si161": "H164 1.48, H165 1.49, H159 1.49, Si11 2.34", "H162": "H163 0.74", "H163": "H162 0.74"}, "loewdin_charges_e": {"Si11": 0.0, "H159": -0.07, "Si161": 0.4, "H162": 0.04, "H163": 0.03, "mean of all atoms": 0.04}, "gap_eV": {"r²SCAN+rVV10": 1.74, "HSE06-D3(BJ)": 2.22}, "dipole_e_Å": 0.26}, {"state": "the surface after the step", "is": "a minimum", "lengths_Å": {"Si161–Si11": 2.34, "Si161–H159": 1.49, "Si11–H159": 3.15}, "stiff_vibrations_per_cm": [2159, 2199, 2209, 2213], "bonded_neighbours_Å": {"Si11": "Si27 2.33, Si23 2.33, Si161 2.34, Si12 2.40", "H159": "Si161 1.49", "Si161": "H164 1.49, H165 1.49, H159 1.49, Si11 2.34"}, "loewdin_charges_e": {"Si11": 0.0, "H159": -0.07, "Si161": 0.41, "mean of all atoms": 0.04}, "gap_eV": {"r²SCAN+rVV10": 1.74, "HSE06-D3(BJ)": 2.22}, "band_edges_from_the_vacuum_eV": {"r²SCAN+rVV10": {"highest_filled": -5.13, "lowest_empty": -3.4}, "HSE06-D3(BJ)": {"highest_filled": -5.4, "lowest_empty": -3.18}}, "dipole_e_Å": 0.26}, {"state": "the leaving gas", "is": "a molecule of H₂", "lengths_Å": {"H163–H162": 0.74}, "stiff_vibrations_per_cm": [4432], "bonded_neighbours_Å": {"H162": "H163 0.74", "H163": "H162 0.74"}, "loewdin_charges_e": {"H162": 0.04, "H163": 0.04, "mean of all atoms": 0.04}, "homo_lumo_gap_eV": {"r²SCAN+rVV10": 10.91, "HSE06-D3(BJ)": 11.49}}]}, "structures": {"about": "Positions in Å of the reacting groups and the atoms that hold them, with the vacuum along +z. The slab is periodic in its plane, so two bonded atoms may be printed a cell apart. The minima and saddles are r²SCAN+rVV10's.", "the path's start": "Si11 8.12 7.46 15.20; Si12 10.52 7.46 15.21; Si23 7.55 5.59 13.95; Si27 7.55 9.32 13.93; H159 7.53 7.48 16.57; Si161 8.81 6.07 18.96; H162 9.44 5.39 20.12; H163 9.40 5.53 17.71; H164 7.35 5.83 18.96; H165 9.08 7.53 19.02", "the saddle": "Si11 8.13 7.47 15.20; Si12 10.52 7.47 15.21; Si23 7.54 5.59 13.96; Si27 7.55 9.33 13.93; H159 7.52 7.51 16.56; Si161 8.89 5.96 18.55; H162 9.17 5.54 20.12; H163 9.76 4.98 19.32; H164 7.49 5.65 18.92; H165 9.26 7.31 19.04", "the path's end": "Si11 8.11 7.47 15.22; Si12 10.51 7.46 15.20; Si23 7.54 5.60 13.95; Si27 7.56 9.32 13.92; H159 5.91 8.50 17.22; Si161 7.11 7.63 17.33; H162 9.45 5.74 18.66; H163 9.70 5.24 18.17; H164 6.70 6.31 17.85; H165 8.05 8.27 18.30"}, "run_times": ["relaxations with the learned potential PET-MAD and D3(BJ) (160 atoms): 23 s on 8 vCPUs (AMD EPYC).", "search for the step's paths with the learned potential PET-MAD and D3(BJ) (165 atoms): 3,838 s on 16 vCPUs (AMD EPYC).", "r²SCAN+rVV10 relaxation in our DFT code, with the learned potential PET-MAD choosing the steps, 5 runs (160 to 165 atoms): 50 to 121 s each on 16 vCPUs (AMD EPYC).", "r²SCAN+rVV10 single point in our DFT code, with a search for lower electronic states, 8 runs (160 to 165 atoms): 127 to 269 s each on 16 vCPUs (AMD EPYC, Intel Xeon).", "r²SCAN+rVV10 relaxation of a molecule in our DFT code, with the learned potential PET-MAD choosing the steps, 2 runs (2 to 5 atoms): 12 to 19 s each on 8 vCPUs (AMD EPYC).", "r²SCAN+rVV10 single point of a molecule in our DFT code, with a search for lower electronic states, 2 runs (2 to 5 atoms): 14 to 20 s each on 8 vCPUs (AMD EPYC).", "r²SCAN+rVV10 search for saddles and their ends in our DFT code, with the learned potential PET-MAD choosing the steps (165 atoms): 1,942 s on 16 vCPUs (AMD EPYC).", "rev-vdW-DF2 single point of a molecule in our DFT code, with a search for lower electronic states, 2 runs (2 to 5 atoms): 8 to 10 s each on 8 vCPUs (AMD EPYC).", "RPBE single point of a molecule in our DFT code, with a search for lower electronic states, 2 runs (2 to 5 atoms): 6 to 10 s each on 8 vCPUs (AMD EPYC, Intel Xeon).", "HSE06-D3(BJ) single point of a molecule in our DFT code, with a search for lower electronic states, 2 runs (2 to 5 atoms): 9 to 15 s each on 8 vCPUs (AMD EPYC).", "ωB97M-V single point of a molecule in our DFT code, with a search for lower electronic states, 2 runs (2 to 5 atoms): 24 to 37 s each on 8 vCPUs (AMD EPYC).", "rev-vdW-DF2 single point in our DFT code, with a search for lower electronic states (160 atoms): 81 s on 16 vCPUs (AMD EPYC).", "RPBE single point in our DFT code, with a search for lower electronic states (160 atoms): 71 s on 16 vCPUs (Intel Xeon).", "HSE06-D3(BJ) single point in our DFT code, with a search for lower electronic states (160 atoms): 21 s on one H200.", "ωB97M-V single point in our DFT code, with a search for lower electronic states (160 atoms): 78 s on one H200.", "rev-vdW-DF2 single points on 4 structures in our DFT code, with a search for lower electronic states (165 atoms): 476 s on 16 vCPUs (Intel Xeon).", "RPBE single points on 4 structures in our DFT code, with a search for lower electronic states (165 atoms): 437 s on 16 vCPUs (AMD EPYC).", "HSE06-D3(BJ) single points on 4 structures in our DFT code, with a search for lower electronic states (165 atoms): 73 s on one H200.", "ωB97M-V single points on 4 structures in our DFT code, with a search for lower electronic states (165 atoms): 314 s on one H200.", "r²SCAN+rVV10 force constants by finite differences in our DFT code, 5 runs (160 to 165 atoms): 594 to 1,734 s each on 16 vCPUs (AMD EPYC, Intel Xeon).", "r²SCAN+rVV10 force constants by finite differences in our DFT code, 2 runs (2 to 5 atoms): 19 to 48 s each on 8 vCPUs (AMD EPYC).", "single points of a molecule or a capped cluster in HSE06-D3(BJ), ωB97M-V, r²SCAN+rVV10, in a triple-zeta basis, in our DFT code, 7 runs (2 to 19 atoms): 3 to 10 s each on 8 vCPUs (AMD EPYC).", "CCSD(T) of a molecule or a capped cluster in a triple-zeta basis, with MP2 in a quadruple-zeta one, in our DFT code, 7 runs (2 to 19 atoms): 3 to 145 s each on 8 vCPUs (AMD EPYC)."]}